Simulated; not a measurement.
{"formula": "NiTi(PO4)2", "space_group": "P2_1/m", "property": "orbital make-up of the electronic states", "method": {"name": "r²SCAN+U (U = 2.4 eV on Ni and 1.4 eV on Ti), with Löwdin's projections of the states", "program": "our DFT code", "known_error": "In our tests on eleven compounds of Cr to Ni, VASP's U, which acts on other orbitals than our DFT code's, gave the d states 1 to 9 points more of the valence edge, in one made the lowest empty state another band's, and moved the d states' centre up by up to 0.4 eV and the anion's p down by up to 0.6 in the five where those were compared, while another choice of orbitals often changes a share by 10 to 60% of itself."}, "notes": ["Our DFT code projects the states on free atoms' orbitals, made orthogonal by Löwdin's method, and our own script averages over energy, so counts and shares are approximate.", "A shell's centre is the mean energy of the middle 80% of its filled states, over all its element's atoms, and its marks are the means around their 10% and 90% points. Its count includes its share of the bonds, so a formally empty shell has one too.", "What a shell has below the lowest energy that is counted, as in the 2s bands of N, O and F, is left out, so its count can be short.", "Energies are from the valence-band top, and states are counted down to −12 eV. A shell may have gaps between its marks, so its centre is a mean and needn't be a level. Weight in a distant band can pull a mark far out, and the centre too.", "The U lowers the filled states of the shell that it acts on and raises the empty ones, so these figures depend on its size.", "The shares of the highest filled and the lowest empty state are means over any states that are degenerate with them. Those within 0.3 eV can differ, since a flatter band nearby can outweigh that state.", "The rest of the states lies in shells that aren't named, such as most elements' outer s, or in no orbital, as between the atoms. Most metals' empty p shells aren't projected on, so their neighbours' counts and shares take in part of that weight.", "The remaining notes are on the crystal's structure and ground state.", "In our tests on oxides of divalent Mn or Ni, the gap in r²SCAN with a U was mostly too narrow, by up to 1.8 eV.", "r²SCAN+U can choose the wrong magnetic order, or give one to a crystal that really has none."], "structure": {"cell": {"a": 4.815, "b": 5.795, "c": 9.826, "beta": 91.04}, "sites": [["Ni", "2e", 0.0485, 0.25, 0.2726], ["Ti", "2e", 0.4592, 0.25, 0.7728], ["P", "2e", 0.5763, 0.25, 0.0951], ["P", "2e", 0.8798, 0.25, 0.5924], ["O", "2e", 0.1887, 0.25, 0.6323], ["O", "2e", 0.2674, 0.25, 0.1073], ["O", "2e", 0.6539, 0.25, 0.9435], ["O", "2e", 0.8362, 0.25, 0.4423], ["O", "4f", 0.2709, 0.5482, 0.3319], ["O", "4f", 0.2784, 0.5412, 0.8313]], "relaxed_in": "r²SCAN+U (U = 2.4 eV on Ni and 1.4 eV on Ti)", "starting_structure": "a calculated one from the Materials Project"}, "values": {"filled_shells": {"Ni 3d": {"electrons_per_atom": 8.2, "centre_eV": -2.28, "lower_mark_eV": -4.9, "upper_mark_eV": -0.5}, "Ti 3d": {"electrons_per_atom": 1.9, "centre_eV": -3.86, "lower_mark_eV": -7.1, "upper_mark_eV": -1.2}, "P 3p": {"electrons_per_atom": 1.0, "centre_eV": -5.37, "lower_mark_eV": -6.5, "upper_mark_eV": -2.4}, "O 2p": {"electrons_per_atom": 5.0, "centre_eV": -3.18, "lower_mark_eV": -6.6, "upper_mark_eV": -0.7}}, "shares_within_0.3_eV_of_the_valence_band_top_percent": {"O 2p": 70, "Ni 3d": 25, "Ti 3d": 2, "P 3p": 1, "the rest": 2}, "shares_within_0.3_eV_of_the_conduction_band_bottom_percent": {"Ti 3d": 81, "O 2p": 13, "Ni 3d": 2, "P 3p": 2, "the rest": 3}, "shares_of_the_highest_filled_state_percent": {"O 2p": 73, "Ni 3d": 22, "Ti 3d": 1, "the rest": 3}, "shares_of_the_lowest_empty_state_percent": {"Ti 3d": 84, "O 2p": 11, "P 3p": 2, "the rest": 3}}, "ground_state": {"method": "r²SCAN+U", "program": "our DFT code", "energy_above_hull_meV_per_atom": 32, "magnetic_order": "antiferromagnetic"}, "notes_on_the_results": {"notes": ["The remaining notes are on the crystal's structure and ground state.", "Another structure of this formula, one from the Materials Project in space group R3, lies 8 meV per atom below the crystal."]}, "run_times": {"this_property": ["Our DFT code, r²SCAN+U single point with density of states (48 atoms, 48 k-points, 384-point k-mesh for the density of states, spin-polarised): 7.1 min on 16 vCPUs (AMD EPYC)."]}}